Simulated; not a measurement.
{"title": "H(g) + H* → H₂(g), at a surface Al atom on H-covered AlN(0001)", "sort": "abstraction by a radical", "process": "epitaxy on AlN from the vapour, or its doping, pretreatment or contamination", "equation": "H(g) + H* → H₂(g)", "surface": "H-covered AlN(0001): the face that ends in Al. Three top atoms in four bear H. The site is a surface Al atom. In the equation, * marks a group on the surface.", "molecules": ["atomic hydrogen"], "series": [{"series": "abstraction by a radical, as the crystal changes (reaction: H(g) + H* → H₂(g); face: (0001); cover of the other sites: H)", "what_changes": "the crystal", "here": "AlN, at a surface Al atom, with one top atom in four uncovered"}, {"series": "abstraction by a radical, as the reaction changes (crystal: AlN; face: (0001); cover of the other sites: H; at a surface Al atom, with one top atom in four uncovered)", "what_changes": "the reaction", "here": "H(g) + H* → H₂(g)"}, {"series": "abstraction by a radical, as the face changes (reaction: H(g) + H* → H₂(g); crystal: AlN; cover of the other sites: H)", "what_changes": "the face", "here": "(0001), at a surface Al atom, with one top atom in four uncovered"}], "method": {"slab": "The slab has 8 atomic layers, and was built at the bulk's r²SCAN+rVV10 lattice constants. Its lowest two layers are held, as is the underside's ending of H on three dangling bonds in four and BF₃ on the fourth. The top's reconstruction and cover were chosen, and weren't tested against others. For this record DFT relaxed all but the 45 held atoms of the slab's 126 (Al₄₈B₃N₄₈H₁₈F₉), in a periodic cell of 10.75 by 10.75 Å at 120° (1.00 nm²) that is 27.5 Å high.", "dft": "Plane-wave PAW DFT in our DFT code, with a cutoff of 570 eV (around which the plane waves fade out), a 2×2 mesh of k-points shifted from Γ by 0.5 and 0.5 of a step, Gaussian smearing of 0.02 eV and a dipole correction. Each gas is one molecule in a box, at the same cutoff. Structures were converged on r²SCAN+rVV10's own forces, to 0.03 eV/Å unless a doubt says otherwise, by our optimiser, in which a learned potential only chooses the next point. Each energy is then a single point with a search for lower electronic states, magnetic ones included. The values in HSE06-D3(BJ), rev-vdW-DF2, RPBE and ωB97M-V are such single points on r²SCAN+rVV10's structures, and not those methods' own minima or saddles. RPBE has no dispersion term, so can put a state that dispersion binds, as it does a large adsorbed molecule, far too high.", "search": "Paths were searched with the potential PET-MAD (PET-MAD-S 1.6, learned from r²SCAN without spin), with D3(BJ) added. From 1 choice of reacting atoms it relaxed 80 poses with the bonds half made, tried to climb from 4 of them to saddles, and drove the bonds from 10 other starts, and found 10 paths, repeats included. One of the lowest paths was then tried in DFT. A lower path, or another reaction altogether, may exist. Any barrier between the gas and the path's start wasn't searched for in DFT.", "zero_point_terms": "They are harmonic, from the vibrations of 6 atoms at and around the reacting bonds, with all the others held. Each is for r²SCAN+rVV10's own states, and needn't suit a method whose value is between others."}, "known_errors": ["This sort of step missed our check against measurements. Against 3 measured activation energies for an H atom to take hydrogen from silicon or diamond, with zero-point terms added and the lowest of our mechanisms for each, r²SCAN+rVV10 was off by 0.15 eV on average (131% of their mean size), and too low in each. Most of that error is diamond's, as silicon has almost no barrier.", "In 94 random steps of this kind, a second search with two to four times the tries found a path more than 0.1 eV lower, or one with no barrier, in 6, where barriers averaged 1.0 eV. Six slower ones hadn't ended, and neither search can find a mechanism that wasn't among its routes.", "On our structures, mostly of non-metals, VASP's single points repeated 133 of r²SCAN+rVV10's barriers to 0.008 eV on average (1% of their mean size), and 159 reaction energies to 0.012 eV (1%). A finer k-mesh moved such values by under 0.01 eV on average (under 1%), and by 0.17 eV at most.", "Energies are electronic ones, extrapolated to no smearing, with no zero-point, thermal or entropy terms and no spin–orbit coupling. They hold for this slab and coverage, and the slab's size wasn't varied for this case."], "reacting_bonds": {"site_and_mechanism": "the radical bonds to the H atom", "bonds_to_form": ["H127–H125"], "bonds_to_break": ["Al6–H125"]}, "outcome": "No barrier was found along this path. DFT followed it downhill to the reacted state. It starts 0.04 eV below the reactants apart, with the gas's nearest atom 2.4 Å from one of the surface's. The path's largest rise is from the path's end to the products apart.", "values": [{"quantity": "barrier from the path's start to its end", "definition": "No saddle was found, in r²SCAN+rVV10. The other methods didn't test that.", "eV": {"r²SCAN+rVV10": 0.0}}, {"quantity": "largest rise", "definition": "Each method's own largest rise from one state to a later one, between the reactants and the products, among the states that it calculated. In r²SCAN+rVV10 it's from the path's end to the products apart.", "eV": {"r²SCAN+rVV10": 0.44, "HSE06-D3(BJ)": 0.46, "rev-vdW-DF2": 0.34, "RPBE": 0.14, "ωB97M-V": 0.43}, "agreement": "The slab's 4 methods with dispersion span 0.12 eV, or 27% of r²SCAN+rVV10's value.", "zero_point_term_to_add_eV": {"r²SCAN+rVV10": -0.12}}, {"quantity": "reaction energy", "definition": "The energy of the products apart less that of the reactants apart. It's negative where the step releases energy. The surface after was relaxed from this path's end, and may not be in its lowest form.", "eV": {"r²SCAN+rVV10": -0.95, "HSE06-D3(BJ)": -0.79, "rev-vdW-DF2": -1.08, "RPBE": -1.07, "ωB97M-V": -0.68}, "agreement": "The slab's 4 methods with dispersion agree on the sign, and span 0.40 eV, or 42% of r²SCAN+rVV10's value. RPBE, without dispersion, has the same sign as r²SCAN+rVV10.", "zero_point_term_to_add_eV": {"r²SCAN+rVV10": 0.07}}, {"quantity": "reaction energy before anything leaves", "definition": "The energy of the path's end less that of the reactants apart.", "eV": {"r²SCAN+rVV10": -1.39, "HSE06-D3(BJ)": -1.25, "rev-vdW-DF2": -1.42, "RPBE": -1.22, "ωB97M-V": -1.11}, "agreement": "The slab's 4 methods with dispersion agree on the sign, and span 0.31 eV, or 22% of r²SCAN+rVV10's value. RPBE, without dispersion, has the same sign as r²SCAN+rVV10.", "zero_point_term_to_add_eV": {"r²SCAN+rVV10": 0.19}}, {"quantity": "desorption energy of what leaves", "definition": "The energy of the products apart less that of the path's end. It includes the surface's relaxation afterwards, and no barrier to it was searched for.", "eV": {"r²SCAN+rVV10": 0.44, "HSE06-D3(BJ)": 0.46, "rev-vdW-DF2": 0.34, "RPBE": 0.14, "ωB97M-V": 0.43}, "agreement": "The slab's 4 methods with dispersion agree on the sign, and span 0.12 eV, or 27% of r²SCAN+rVV10's value. RPBE, without dispersion, has the same sign as r²SCAN+rVV10.", "zero_point_term_to_add_eV": {"r²SCAN+rVV10": -0.12}}], "states": {"about": "All of these are r²SCAN+rVV10's, unless a key names another method. An atom's number is its place in the cell, and a bonded neighbour is any atom within about 1.3 times the sum of the covalent radii, which at a saddle can be a mere contact. Energies count from the surface before the step, with any arriving gas far away. Stiff vibrations are the harmonic ones above 1300 cm⁻¹, of the atoms around the reacting bonds alone. Atoms' moments are Hirshfeld's. A slab's gap and edges are those of the whole thin slab at its k-points, surface states and underside included, so they aren't the material's own. Those points omit Γ, so they can overstate even the slab's gap, and serve only to compare states. Where a molecule has no bound empty level, its LUMO is a state of its box. The dipole is the whole cell's, and is positive where its positive end is on top.", "in_order": [{"state": "the surface before the step", "is": "a minimum", "lengths_Å": {"Al6–H125": 1.58}, "stiff_vibrations_per_cm": [1946], "bonded_neighbours_Å": {"Al6": "H125 1.58, N17 1.91, N16 1.93, N20 1.93", "H125": "Al6 1.58"}, "bader_charges_e": {"Al6": 2.44, "H125": -0.74}, "gap_eV": {"r²SCAN+rVV10": 4.08, "HSE06-D3(BJ)": 4.86}, "band_edges_from_the_vacuum_eV": {"r²SCAN+rVV10": {"highest_filled": -8.15, "lowest_empty": -4.07}, "HSE06-D3(BJ)": {"highest_filled": -8.65, "lowest_empty": -3.79}}, "dipole_e_Å": -0.35}, {"state": "the arriving gas", "is": "an atom of H", "bonded_neighbours_Å": {"H127": "none"}, "bader_charges_e": {"H127": 0.0}, "moments_muB": {"molecule": 1.0, "H127": 1.0}}, {"state": "the path's start", "is": "no minimum, but the point from which DFT's free relaxation began, as the potential's search placed it", "energy_eV": -0.04, "lengths_Å": {"H127–H125": 2.4, "Al6–H125": 1.58}}, {"state": "the path's end", "is": "a minimum", "energy_eV": -1.39, "lengths_Å": {"H127–H125": 0.77, "Al6–H125": 3.25}, "stiff_vibrations_per_cm": [4012], "bonded_neighbours_Å": {"Al6": "N17 1.91, N20 1.93, N16 1.94", "H125": "H127 0.77", "H127": "H125 0.77"}, "bader_charges_e": {"Al6": 1.81, "H125": -0.03, "H127": 0.0}, "moments_muB": {"cell": 1.0, "Al6": 0.55}, "gap_eV": {"r²SCAN+rVV10": 1.56, "HSE06-D3(BJ)": 2.0}, "dipole_e_Å": -0.14}, {"state": "the surface after the step", "is": "a minimum", "bonded_neighbours_Å": {"Al6": "N17 1.91, N20 1.94, N16 1.94"}, "bader_charges_e": {"Al6": 1.82}, "moments_muB": {"cell": 1.0, "Al6": 0.56}, "gap_eV": {"r²SCAN+rVV10": 1.39, "HSE06-D3(BJ)": 1.82}, "band_edges_from_the_vacuum_eV": {"r²SCAN+rVV10": {"highest_filled": -5.47, "lowest_empty": -4.09}, "HSE06-D3(BJ)": {"highest_filled": -5.66, "lowest_empty": -3.84}}, "dipole_e_Å": -0.29}, {"state": "the leaving gas", "is": "a molecule of H₂", "lengths_Å": {"H127–H125": 0.74}, "stiff_vibrations_per_cm": [4434], "bonded_neighbours_Å": {"H125": "H127 0.74", "H127": "H125 0.74"}, "bader_charges_e": {"H125": 0.0, "H127": 0.0}, "homo_lumo_gap_eV": {"r²SCAN+rVV10": 10.91, "HSE06-D3(BJ)": 11.49}}]}, "structures": {"about": "Positions in Å of the reacting groups and the atoms that hold them, with the vacuum along +z. The slab is periodic in its plane, so two bonded atoms may be printed a cell apart. The minima and saddles are r²SCAN+rVV10's.", "the path's start": "Al6 3.56 3.10 16.17; N16 4.48 1.56 15.47; N17 1.79 3.10 15.46; N20 4.48 4.65 15.47; H125 3.58 3.10 17.75; H127 3.62 3.25 20.15", "the path's end": "Al6 3.56 3.11 16.17; N16 4.49 1.56 15.47; N17 1.79 3.10 15.46; N20 4.48 4.65 15.46; H125 3.52 5.87 17.90; H127 3.70 6.62 17.89"}, "run_times": ["relaxations with the learned potential PET-MAD and D3(BJ) (126 atoms): 29 s on 8 vCPUs (Intel Xeon).", "search for the step's paths with the learned potential PET-MAD and D3(BJ) (127 atoms): 629 s on 16 vCPUs (Intel Xeon).", "r²SCAN+rVV10 relaxation in our DFT code, with the learned potential PET-MAD choosing the steps, 2 runs (125 to 126 atoms): 48 to 314 s each on 16 vCPUs (AMD EPYC, Intel Xeon 6975P-C).", "r²SCAN+rVV10 single point in our DFT code, with a search for lower electronic states, 4 runs (125 to 127 atoms): 72 to 478 s each on 16 vCPUs (AMD EPYC, Intel Xeon).", "r²SCAN+rVV10 relaxation of a molecule in our DFT code, with the learned potential PET-MAD choosing the steps, 2 runs (1 to 2 atoms): 12 to 53 s each on 8 vCPUs (AMD EPYC, AMD EPYC 9755).", "r²SCAN+rVV10 single point of a molecule in our DFT code, with a search for lower electronic states, 2 runs (1 to 2 atoms): 31 to 44 s each on 8 vCPUs (AMD EPYC, AMD EPYC 9755).", "r²SCAN+rVV10 search for saddles and their ends in our DFT code, with the learned potential PET-MAD choosing the steps (127 atoms): 767 s on 16 vCPUs (AMD EPYC).", "rev-vdW-DF2 single point of a molecule in our DFT code, with a search for lower electronic states, 2 runs (1 to 2 atoms): 22 to 23 s each on 8 vCPUs (AMD EPYC, AMD EPYC 9755).", "RPBE single point of a molecule in our DFT code, with a search for lower electronic states, 2 runs (1 to 2 atoms): 6 to 16 s each on 8 vCPUs (AMD EPYC, AMD EPYC 9755).", "HSE06-D3(BJ) single point of a molecule in our DFT code, with a search for lower electronic states, 2 runs (1 to 2 atoms): 11 to 15 s each on 8 vCPUs (AMD EPYC, AMD EPYC 9755).", "ωB97M-V single point of a molecule in our DFT code, with a search for lower electronic states, 2 runs (1 to 2 atoms): 34 to 62 s each on 8 vCPUs (AMD EPYC, AMD EPYC 9755).", "rev-vdW-DF2 single point in our DFT code, with a search for lower electronic states (126 atoms): 51 s on 16 vCPUs (AMD EPYC).", "RPBE single point in our DFT code, with a search for lower electronic states (126 atoms): 41 s on 16 vCPUs (AMD EPYC).", "HSE06-D3(BJ) single point in our DFT code, with a search for lower electronic states (126 atoms): 20 s on one H200.", "ωB97M-V single point in our DFT code, with a search for lower electronic states (126 atoms): 5,198 s on 16 vCPUs (Intel Xeon).", "rev-vdW-DF2 single points on 2 structures in our DFT code, with a search for lower electronic states (127 atoms): 176 s on 16 vCPUs (AMD EPYC).", "RPBE single points on 2 structures in our DFT code, with a search for lower electronic states (127 atoms): 299 s on 16 vCPUs (Intel Xeon).", "HSE06-D3(BJ) single points on 2 structures in our DFT code, with a search for lower electronic states (127 atoms): 1,097 s on 16 vCPUs (Intel Xeon).", "ωB97M-V single points on 2 structures in our DFT code, with a search for lower electronic states (127 atoms): 2,972 s on 16 vCPUs (AMD EPYC).", "r²SCAN+rVV10 force constants by finite differences in our DFT code, 3 runs (125 to 127 atoms): 237 to 4,243 s each on 16 vCPUs (AMD EPYC, AMD EPYC 9755, Intel Xeon).", "r²SCAN+rVV10 force constants by finite differences in our DFT code, 2 runs (1 to 2 atoms): 40 to 45 s each on 8 vCPUs (AMD EPYC, AMD EPYC 9755)."]}